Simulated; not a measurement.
{"formula": "ScNbSi2O8", "space_group": "I-4m2", "property": "dielectric response", "method": {"name": "r²SCAN perturbation theory, at 0 K", "program": "dft", "known_error": "In our tests against measurements, in r²SCAN, electronic permittivities under 5, in transition metals' compounds, were typically 10% off (4 crystals), and static ones under 20 were 4% off (85, mostly measured at room temperature)."}, "notes": ["The indices and the reflectance, at normal incidence, hold well below the gap and above the vibrations, and the polarisability is by Clausius and Mossotti's relation. A single permittivity is a mean over directions, and the single index and the reflectance follow from the mean electronic permittivity. The principal indices are listed lowest first, and the birefringence is their spread.", "Tensors have x along a and y in the plane of a and b, and a Born tensor is that of the atom at its site's listed position, with a row for each direction of the field. An element's sites are numbered in the structure's order.", "The listed frequencies are harmonic, at Γ and transverse, with each degenerate set given once. Stability away from Γ wasn't calculated.", "The static permittivity is for a cell that keeps its shape, so it leaves out any part from a piezoelectric strain.", "The remaining notes are on the crystal's structure and ground state.", "In a wide-gap oxide of Ti, V, Nb, Ta, Mo or W, the gap in r²SCAN is typically 0 to 15% below the measured edge of absorption, by our tests."], "caution": "Some of these results are doubtful; see the notes after them.", "structure": {"cell": {"a": 6.491, "c": 5.913}, "sites": [["Sc", "2a", 0, 0, 0], ["Nb", "2c", 0, 0.5, 0.25], ["Si", "2b", 0, 0, 0.5], ["Si", "2d", 0, 0.5, 0.75], ["O", "8i", 0.1924, 0, 0.6754], ["O", "8i", 0.3184, 0, 0.0621]], "relaxed_in": "r²SCAN", "starting_structure": "a calculated one from the Alexandria database"}, "values": {"static_permittivity": 14.4, "electronic_permittivity": 4.33, "ionic_permittivity": 10.1, "refractive_index": 2.08, "principal_refractive_indices": [2.06, 2.06, 2.125], "birefringence": 0.065, "reflectance_below_the_gap": 0.123, "electronic_polarisability_Å3_per_formula_unit": 15.7, "static_permittivity_tensor": [[14.8, 0, 0], [0, 14.8, 0], [0, 0, 13.7]], "electronic_permittivity_tensor": [[4.24, 0, 0], [0, 4.24, 0], [0, 0, 4.52]], "born_charges_e": [{"site": "Sc", "mean": 4.02, "tensor": [[4.43, 0, 0], [0, 4.43, 0], [0, 0, 3.18]]}, {"site": "Nb", "mean": 6.14, "tensor": [[6.37, 0, 0], [0, 6.37, 0], [0, 0, 5.66]]}, {"site": "Si1", "mean": 4.22, "tensor": [[4.15, 0, 0], [0, 4.15, 0], [0, 0, 4.37]]}, {"site": "Si2", "mean": 3.39, "tensor": [[2.61, 0, 0], [0, 2.61, 0], [0, 0, 4.95]]}, {"site": "O1", "mean": -2.38, "tensor": [[-3.89, 0, -0.77], [0, -1.26, 0], [-0.48, 0, -1.98]]}, {"site": "O2", "mean": -2.07, "tensor": [[-2.56, 0, -0.03], [0, -1.07, 0], [0.1, 0, -2.56]]}], "infrared_active_frequencies_cm-1": [209, 232, 237, 288, 327, 377, 380, 405, 429, 548, 595, 635, 859, 932, 943, 1046], "permittivity_that_each_adds": [0.01, 0.12, 0.0, 5.51, 2.59, 0.19, 0.15, 0.0, 0.01, 0.0, 0.08, 0.06, 1.03, 0.0, 0.24, 0.08], "other_optical_frequencies_cm-1": [138, 264, 265, 418, 420, 563, 946, 982], "highest_polar_longitudinal_frequency_cm-1": 1115}, "ground_state": {"method": "r²SCAN", "program": "dft", "energy_above_hull_meV_per_atom": 44, "magnetic_order": "none"}, "notes_on_the_results": {"notes": ["The k-mesh may be coarse for the vibrations. It wasn't refined further, since a small error in their forces would change the static permittivity by under 4%.", "Of the 10.1 that the ions add to the mean permittivity, 5.51 comes from the vibration at 288 cm⁻¹ (kinetic energy 47% O, 38% Nb and 12% Sc), 2.59 from that at 327 cm⁻¹ (54% O, 28% Nb and 17% Sc) and 1.03 from that at 859 cm⁻¹ (62% O and 37% Si). The lowest vibration that adds 0.1 or more is at 232 cm⁻¹ (31% Sc, 26% Si, 25% O and 18% Nb), and adds 0.12. The polar vibrations' mean frequency, weighted by what each adds and taken over inverse squares, is 321 cm⁻¹.", "The lowest optical vibration's kinetic energy is 100% O, and the highest one's 63% O and 37% Si."]}, "run_times": {"this_property": ["r²SCAN DFPT Γ-point phonons, permittivity and Born charges with their ground state (12 atoms, 72 k-points, further k-points of its own for the field's response): 23 s on 16 vCPUs (Intel Xeon)."]}}